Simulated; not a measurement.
{"series": "the step X• + H₂ → X–H + H (X is the site's own atom), at the dangling bonds in a stack of GeO₂ on Ge(001) (model 2)", "what_changes": "the site", "about": "These values are gathered from the members' own records, and the series may have further members that aren't given here. A pair of members is compared in the methods that have both. The methods disagree on it if two put it in opposite orders, each by more than any stated margin, and it's otherwise too close to tell if one is within that margin. Signs are counted likewise. A percentage is null where the mean size is within the margin. Agreement between methods doesn't show that they're right.", "quantities": [{"quantity": "the barrier from the start, in eV", "methods_and_checks": ["Plane-wave PAW DFT, with waves that fade out about a cutoff of 510 eV and end at 561, the one k-point (¼, ¼, ¼) and 0.01 eV of Gaussian smearing. A learned potential proposed each route, and r²SCAN and HSE06 each relaxed its ends and its elastic band, unless a member's note says otherwise. The other hybrids are single points on HSE06's path, and the other functionals on r²SCAN's. Each member has its own lowest route, so the partner atoms can differ, as well as what the series changes. A route has a start and an end. Each is this route's own local minimum, with the reactants or the products side by side, and their lowest form can lie well under it. A site alone was relaxed once from the clean stack's structure, with no search for lower forms. Against 10 measured activation energies of H₂'s reaction with dangling bonds and of the H's loss, with zero-point terms, HSE06 was 0.35 eV off on average (16% of their size). That missed our marks, but beat predicting no change between like cases. The others' mean misses were: HISS 0.36 eV (17%), r²SCAN 0.39 eV (18%). At the Si and Ge of a channel, its barriers counted from H₂ in the gas were on average 0.33 eV too low (21%), and its energies to free an H atom 0.48 eV too high (18%). Some of the measured barriers count from H₂ dissolved in the oxide, which could move that first error by 0.1 eV (6%) either way. Those are all in Si, SiGe, SiC or SiO₂, and no other material's, passivant's or step's energy was checked."], "members": [{"member": "a dangling bond on Ge, backed by three Ge, at H103, 0.2 Å into the Ge from interface 2, Ge(001) under GeO₂", "note": "In HSE06 and r²SCAN the H that is given off ends bonded to Ge15, and not as a free atom.", "HSE06": 1.44, "HISS": 1.37, "LC-ωPBE": 1.24, "r²SCAN": 1.42, "r²SCAN+rVV10": 1.41, "RPBE": 1.65}, {"member": "a dangling bond on Ge, backed by three Ge, at H98, 2.3 Å into the Ge from interface 1, Ge(001) under GeO₂", "note": "In HSE06 and r²SCAN the H that is given off ends bonded to Ge81, and not as a free atom.", "HSE06": 1.11, "HISS": 1.22, "LC-ωPBE": 1.3, "r²SCAN": 1.11, "r²SCAN+rVV10": 1.11, "RPBE": 1.04}, {"member": "a dangling bond on Ge, backed by two O and one Ge, at H100, 1.1 Å into the amorphous GeO₂ from interface 1, Ge(001) under GeO₂", "note": "In r²SCAN another route's end, with the products placed otherwise, lies 0.55 eV under this one's, so the barrier from there is that much higher.", "HSE06": 1.27, "HISS": 1.14, "LC-ωPBE": 1.08, "r²SCAN": 1.33, "r²SCAN+rVV10": 1.32, "RPBE": 1.56}], "agreement": {"margin": 0.05, "all methods": {"on_each_member's_sign": {"agree": 3, "disagree": 0}, "on_each_pair's_order": {"agree": 1, "disagree": 2}}, "HISS against HSE06": {"on_each_member's_sign": {"agree": 3, "disagree": 0}, "on_each_pair's_order": {"agree": 2, "disagree": 1}, "mean_difference": -0.03, "mean_absolute_difference_as_percent_of_the_mean_size": 8.1, "mean_absolute_difference_in_changes_between_members_as_percent_of_their_mean_size": 72.7}, "LC-ωPBE against HSE06": {"on_each_member's_sign": {"agree": 3, "disagree": 0}, "on_each_pair's_order": {"agree": 1, "disagree": 2}, "mean_difference": -0.0667, "mean_absolute_difference_as_percent_of_the_mean_size": 15.2, "mean_absolute_difference_in_changes_between_members_as_percent_of_their_mean_size": 118.2}, "r²SCAN against HSE06": {"on_each_member's_sign": {"agree": 3, "disagree": 0}, "on_each_pair's_order": {"agree": 3, "disagree": 0}, "mean_difference": 0.0133, "mean_absolute_difference_as_percent_of_the_mean_size": 2.1, "mean_absolute_difference_in_changes_between_members_as_percent_of_their_mean_size": 24.2}, "r²SCAN+rVV10 against HSE06": {"on_each_member's_sign": {"agree": 3, "disagree": 0}, "on_each_pair's_order": {"agree": 3, "disagree": 0}, "mean_difference": 0.00667, "mean_absolute_difference_as_percent_of_the_mean_size": 2.1, "mean_absolute_difference_in_changes_between_members_as_percent_of_their_mean_size": 24.2}, "RPBE against HSE06": {"on_each_member's_sign": {"agree": 3, "disagree": 0}, "on_each_pair's_order": {"agree": 3, "disagree": 0}, "mean_difference": 0.143, "mean_absolute_difference_as_percent_of_the_mean_size": 14.9, "mean_absolute_difference_in_changes_between_members_as_percent_of_their_mean_size": 109.1}}}, {"quantity": "the reverse barrier, in eV", "methods_and_checks": ["Plane-wave PAW DFT, with waves that fade out about a cutoff of 510 eV and end at 561, the one k-point (¼, ¼, ¼) and 0.01 eV of Gaussian smearing. A learned potential proposed each route, and r²SCAN and HSE06 each relaxed its ends and its elastic band, unless a member's note says otherwise. The other hybrids are single points on HSE06's path, and the other functionals on r²SCAN's. Each member has its own lowest route, so the partner atoms can differ, as well as what the series changes. A route has a start and an end. Each is this route's own local minimum, with the reactants or the products side by side, and their lowest form can lie well under it. A site alone was relaxed once from the clean stack's structure, with no search for lower forms. Against 10 measured activation energies of H₂'s reaction with dangling bonds and of the H's loss, with zero-point terms, HSE06 was 0.35 eV off on average (16% of their size). That missed our marks, but beat predicting no change between like cases. The others' mean misses were: HISS 0.36 eV (17%), r²SCAN 0.39 eV (18%). At the Si and Ge of a channel, its barriers counted from H₂ in the gas were on average 0.33 eV too low (21%), and its energies to free an H atom 0.48 eV too high (18%). Some of the measured barriers count from H₂ dissolved in the oxide, which could move that first error by 0.1 eV (6%) either way. Those are all in Si, SiGe, SiC or SiO₂, and no other material's, passivant's or step's energy was checked."], "members": [{"member": "a dangling bond on Ge, backed by three Ge, at H103, 0.2 Å into the Ge from interface 2, Ge(001) under GeO₂", "note": "In HSE06 and r²SCAN the H that is given off ends bonded to Ge15, and not as a free atom.", "HSE06": 1.3, "HISS": 1.38, "LC-ωPBE": 1.52, "r²SCAN": 1.27, "r²SCAN+rVV10": 1.25, "RPBE": 1.18}, {"member": "a dangling bond on Ge, backed by two O and one Ge, at H100, 1.1 Å into the amorphous GeO₂ from interface 1, Ge(001) under GeO₂", "note": "In r²SCAN another route's end, with the products placed otherwise, lies 0.55 eV under this one's, so the barrier from there is that much higher.", "HSE06": 0.03, "HISS": 0.02, "LC-ωPBE": 0.05, "r²SCAN": 0.04, "r²SCAN+rVV10": 0.04, "RPBE": 0.04}], "agreement": {"margin": 0.05, "all methods": {"on_each_member's_sign": {"agree": 1, "disagree": 0, "too_close_to_tell": 1}, "on_each_pair's_order": {"agree": 1, "disagree": 0}}, "HISS against HSE06": {"on_each_member's_sign": {"agree": 1, "disagree": 0, "too_close_to_tell": 1}, "on_each_pair's_order": {"agree": 1, "disagree": 0}, "mean_difference": 0.035, "mean_absolute_difference_as_percent_of_the_mean_size": 6.8, "mean_absolute_difference_in_changes_between_members_as_percent_of_their_mean_size": 7.1}, "LC-ωPBE against HSE06": {"on_each_member's_sign": {"agree": 1, "disagree": 0, "too_close_to_tell": 1}, "on_each_pair's_order": {"agree": 1, "disagree": 0}, "mean_difference": 0.12, "mean_absolute_difference_as_percent_of_the_mean_size": 18.0, "mean_absolute_difference_in_changes_between_members_as_percent_of_their_mean_size": 15.7}, "r²SCAN against HSE06": {"on_each_member's_sign": {"agree": 1, "disagree": 0, "too_close_to_tell": 1}, "on_each_pair's_order": {"agree": 1, "disagree": 0}, "mean_difference": -0.01, "mean_absolute_difference_as_percent_of_the_mean_size": 3.0, "mean_absolute_difference_in_changes_between_members_as_percent_of_their_mean_size": 3.1}, "r²SCAN+rVV10 against HSE06": {"on_each_member's_sign": {"agree": 1, "disagree": 0, "too_close_to_tell": 1}, "on_each_pair's_order": {"agree": 1, "disagree": 0}, "mean_difference": -0.02, "mean_absolute_difference_as_percent_of_the_mean_size": 4.5, "mean_absolute_difference_in_changes_between_members_as_percent_of_their_mean_size": 4.7}, "RPBE against HSE06": {"on_each_member's_sign": {"agree": 1, "disagree": 0, "too_close_to_tell": 1}, "on_each_pair's_order": {"agree": 1, "disagree": 0}, "mean_difference": -0.055, "mean_absolute_difference_as_percent_of_the_mean_size": 9.8, "mean_absolute_difference_in_changes_between_members_as_percent_of_their_mean_size": 10.2}}}, {"quantity": "the reaction energy, in eV", "methods_and_checks": ["Plane-wave PAW DFT, with waves that fade out about a cutoff of 510 eV and end at 561, the one k-point (¼, ¼, ¼) and 0.01 eV of Gaussian smearing. A learned potential proposed each route, and r²SCAN and HSE06 each relaxed its ends and its elastic band, unless a member's note says otherwise. The other hybrids are single points on HSE06's path, and the other functionals on r²SCAN's. Each member has its own lowest route, so the partner atoms can differ, as well as what the series changes. A route has a start and an end. Each is this route's own local minimum, with the reactants or the products side by side, and their lowest form can lie well under it. A site alone was relaxed once from the clean stack's structure, with no search for lower forms. Against 10 measured activation energies of H₂'s reaction with dangling bonds and of the H's loss, with zero-point terms, HSE06 was 0.35 eV off on average (16% of their size). That missed our marks, but beat predicting no change between like cases. The others' mean misses were: HISS 0.36 eV (17%), r²SCAN 0.39 eV (18%). At the Si and Ge of a channel, its barriers counted from H₂ in the gas were on average 0.33 eV too low (21%), and its energies to free an H atom 0.48 eV too high (18%). Some of the measured barriers count from H₂ dissolved in the oxide, which could move that first error by 0.1 eV (6%) either way. Those are all in Si, SiGe, SiC or SiO₂, and no other material's, passivant's or step's energy was checked."], "members": [{"member": "a dangling bond on Ge, backed by three Ge, at H103, 0.2 Å into the Ge from interface 2, Ge(001) under GeO₂", "note": "In HSE06 and r²SCAN the H that is given off ends bonded to Ge15, and not as a free atom.", "HSE06": 0.14, "HISS": -0.01, "LC-ωPBE": -0.28, "r²SCAN": 0.15, "r²SCAN+rVV10": 0.16, "RPBE": 0.47}, {"member": "a dangling bond on Ge, backed by two O and one Ge, at H100, 1.1 Å into the amorphous GeO₂ from interface 1, Ge(001) under GeO₂", "note": "In r²SCAN another route's end, with the products placed otherwise, lies 0.55 eV under this one's, so the barrier from there is that much higher.", "HSE06": 1.24, "HISS": 1.12, "LC-ωPBE": 1.04, "r²SCAN": 1.29, "r²SCAN+rVV10": 1.28, "RPBE": 1.51}], "agreement": {"margin": 0.05, "all methods": {"on_each_member's_sign": {"agree": 1, "disagree": 1}, "on_each_pair's_order": {"agree": 1, "disagree": 0}}, "HISS against HSE06": {"on_each_member's_sign": {"agree": 1, "disagree": 0, "too_close_to_tell": 1}, "on_each_pair's_order": {"agree": 1, "disagree": 0}, "mean_difference": -0.135, "mean_absolute_difference_as_percent_of_the_mean_size": 19.6, "mean_absolute_difference_in_changes_between_members_as_percent_of_their_mean_size": 2.7}, "LC-ωPBE against HSE06": {"on_each_member's_sign": {"agree": 1, "disagree": 1}, "on_each_pair's_order": {"agree": 1, "disagree": 0}, "mean_difference": -0.31, "mean_absolute_difference_as_percent_of_the_mean_size": 44.9, "mean_absolute_difference_in_changes_between_members_as_percent_of_their_mean_size": 20.0}, "r²SCAN against HSE06": {"on_each_member's_sign": {"agree": 2, "disagree": 0}, "on_each_pair's_order": {"agree": 1, "disagree": 0}, "mean_difference": 0.03, "mean_absolute_difference_as_percent_of_the_mean_size": 4.3, "mean_absolute_difference_in_changes_between_members_as_percent_of_their_mean_size": 3.6}, "r²SCAN+rVV10 against HSE06": {"on_each_member's_sign": {"agree": 2, "disagree": 0}, "on_each_pair's_order": {"agree": 1, "disagree": 0}, "mean_difference": 0.03, "mean_absolute_difference_as_percent_of_the_mean_size": 4.3, "mean_absolute_difference_in_changes_between_members_as_percent_of_their_mean_size": 1.8}, "RPBE against HSE06": {"on_each_member's_sign": {"agree": 2, "disagree": 0}, "on_each_pair's_order": {"agree": 1, "disagree": 0}, "mean_difference": 0.3, "mean_absolute_difference_as_percent_of_the_mean_size": 43.5, "mean_absolute_difference_in_changes_between_members_as_percent_of_their_mean_size": 5.5}}}, {"quantity": "the top's height over the separated reactants, with the site neutral, any molecule in the gas and any carrier at the band edge of Ge, in eV", "methods_and_checks": ["Plane-wave PAW DFT, with waves that fade out about a cutoff of 510 eV and end at 561, the one k-point (¼, ¼, ¼) and 0.01 eV of Gaussian smearing. A learned potential proposed each route, and r²SCAN and HSE06 each relaxed its ends and its elastic band, unless a member's note says otherwise. The other hybrids are single points on HSE06's path, and the other functionals on r²SCAN's. Each member has its own lowest route, so the partner atoms can differ, as well as what the series changes. A route has a start and an end. Each is this route's own local minimum, with the reactants or the products side by side, and their lowest form can lie well under it. A site alone was relaxed once from the clean stack's structure, with no search for lower forms. Against 10 measured activation energies of H₂'s reaction with dangling bonds and of the H's loss, with zero-point terms, HSE06 was 0.35 eV off on average (16% of their size). That missed our marks, but beat predicting no change between like cases. The others' mean misses were: HISS 0.36 eV (17%), r²SCAN 0.39 eV (18%). At the Si and Ge of a channel, its barriers counted from H₂ in the gas were on average 0.33 eV too low (21%), and its energies to free an H atom 0.48 eV too high (18%). Some of the measured barriers count from H₂ dissolved in the oxide, which could move that first error by 0.1 eV (6%) either way. Those are all in Si, SiGe, SiC or SiO₂, and no other material's, passivant's or step's energy was checked."], "members": [{"member": "a dangling bond on Ge, backed by three Ge, at H103, 0.2 Å into the Ge from interface 2, Ge(001) under GeO₂", "note": "In HSE06 and r²SCAN the H that is given off ends bonded to Ge15, and not as a free atom.", "HSE06": 1.66, "HISS": 1.53, "LC-ωPBE": 1.4, "r²SCAN": 1.59, "r²SCAN+rVV10": 1.48, "RPBE": 2.15}, {"member": "a dangling bond on Ge, backed by three Ge, at H98, 2.3 Å into the Ge from interface 1, Ge(001) under GeO₂", "note": "In HSE06 and r²SCAN the H that is given off ends bonded to Ge81, and not as a free atom.", "HSE06": 1.25, "HISS": 1.31, "LC-ωPBE": 1.41, "r²SCAN": 1.18, "r²SCAN+rVV10": 1.09, "RPBE": 1.44}, {"member": "a dangling bond on Ge, backed by two O and one Ge, at H100, 1.1 Å into the amorphous GeO₂ from interface 1, Ge(001) under GeO₂", "note": "In r²SCAN another route's end, with the products placed otherwise, lies 0.55 eV under this one's, so the barrier from there is that much higher.", "HSE06": 1.41, "HISS": 1.25, "LC-ωPBE": 1.2, "r²SCAN": 1.39, "r²SCAN+rVV10": 1.27, "RPBE": 1.93}], "agreement": {"margin": 0.05, "all methods": {"on_each_member's_sign": {"agree": 3, "disagree": 0}, "on_each_pair's_order": {"agree": 1, "disagree": 1, "too_close_to_tell": 1}}, "HISS against HSE06": {"on_each_member's_sign": {"agree": 3, "disagree": 0}, "on_each_pair's_order": {"agree": 2, "disagree": 1}, "mean_difference": -0.0767, "mean_absolute_difference_as_percent_of_the_mean_size": 8.1, "mean_absolute_difference_in_changes_between_members_as_percent_of_their_mean_size": 53.7}, "LC-ωPBE against HSE06": {"on_each_member's_sign": {"agree": 3, "disagree": 0}, "on_each_pair's_order": {"agree": 1, "disagree": 1, "too_close_to_tell": 1}, "mean_difference": -0.103, "mean_absolute_difference_as_percent_of_the_mean_size": 14.6, "mean_absolute_difference_in_changes_between_members_as_percent_of_their_mean_size": 102.4}, "r²SCAN against HSE06": {"on_each_member's_sign": {"agree": 3, "disagree": 0}, "on_each_pair's_order": {"agree": 3, "disagree": 0}, "mean_difference": -0.0533, "mean_absolute_difference_as_percent_of_the_mean_size": 3.7, "mean_absolute_difference_in_changes_between_members_as_percent_of_their_mean_size": 12.2}, "r²SCAN+rVV10 against HSE06": {"on_each_member's_sign": {"agree": 3, "disagree": 0}, "on_each_pair's_order": {"agree": 3, "disagree": 0}, "mean_difference": -0.16, "mean_absolute_difference_as_percent_of_the_mean_size": 11.1, "mean_absolute_difference_in_changes_between_members_as_percent_of_their_mean_size": 9.8}, "RPBE against HSE06": {"on_each_member's_sign": {"agree": 3, "disagree": 0}, "on_each_pair's_order": {"agree": 3, "disagree": 0}, "mean_difference": 0.4, "mean_absolute_difference_as_percent_of_the_mean_size": 27.8, "mean_absolute_difference_in_changes_between_members_as_percent_of_their_mean_size": 80.5}}}, {"quantity": "the reaction energy between the separated reactants and products, in eV", "methods_and_checks": ["Plane-wave PAW DFT, with waves that fade out about a cutoff of 510 eV and end at 561, the one k-point (¼, ¼, ¼) and 0.01 eV of Gaussian smearing. A learned potential proposed each route, and r²SCAN and HSE06 each relaxed its ends and its elastic band, unless a member's note says otherwise. The other hybrids are single points on HSE06's path, and the other functionals on r²SCAN's. Each member has its own lowest route, so the partner atoms can differ, as well as what the series changes. A route has a start and an end. Each is this route's own local minimum, with the reactants or the products side by side, and their lowest form can lie well under it. A site alone was relaxed once from the clean stack's structure, with no search for lower forms. Against 10 measured activation energies of H₂'s reaction with dangling bonds and of the H's loss, with zero-point terms, HSE06 was 0.35 eV off on average (16% of their size). That missed our marks, but beat predicting no change between like cases. The others' mean misses were: HISS 0.36 eV (17%), r²SCAN 0.39 eV (18%). At the Si and Ge of a channel, its barriers counted from H₂ in the gas were on average 0.33 eV too low (21%), and its energies to free an H atom 0.48 eV too high (18%). Some of the measured barriers count from H₂ dissolved in the oxide, which could move that first error by 0.1 eV (6%) either way. Those are all in Si, SiGe, SiC or SiO₂, and no other material's, passivant's or step's energy was checked."], "members": [{"member": "a dangling bond on Ge, backed by three Ge, at H103, 0.2 Å into the Ge from interface 2, Ge(001) under GeO₂", "note": "In HSE06 and r²SCAN the H that is given off ends bonded to Ge15, and not as a free atom.", "HSE06": 1.51, "HISS": 1.36, "LC-ωPBE": 1.18, "r²SCAN": 1.64, "r²SCAN+rVV10": 1.61, "RPBE": 1.93}, {"member": "a dangling bond on Ge, backed by three Ge, at H98, 2.3 Å into the Ge from interface 1, Ge(001) under GeO₂", "note": "In HSE06 and r²SCAN the H that is given off ends bonded to Ge81, and not as a free atom.", "HSE06": 1.4, "HISS": 1.31, "LC-ωPBE": 1.18, "r²SCAN": 1.52, "r²SCAN+rVV10": 1.49, "RPBE": 1.69}, {"member": "a dangling bond on Ge, backed by two O and one Ge, at H100, 1.1 Å into the amorphous GeO₂ from interface 1, Ge(001) under GeO₂", "note": "In r²SCAN another route's end, with the products placed otherwise, lies 0.55 eV under this one's, so the barrier from there is that much higher.", "HSE06": 1.3, "HISS": 1.16, "LC-ωPBE": 1.09, "r²SCAN": 1.43, "r²SCAN+rVV10": 1.4, "RPBE": 1.67}], "agreement": {"margin": 0.05, "all methods": {"on_each_member's_sign": {"agree": 3, "disagree": 0}, "on_each_pair's_order": {"agree": 1, "disagree": 0, "too_close_to_tell": 2}}, "HISS against HSE06": {"on_each_member's_sign": {"agree": 3, "disagree": 0}, "on_each_pair's_order": {"agree": 2, "disagree": 0, "too_close_to_tell": 1}, "mean_difference": -0.127, "mean_absolute_difference_as_percent_of_the_mean_size": 9.0, "mean_absolute_difference_in_changes_between_members_as_percent_of_their_mean_size": 28.6}, "LC-ωPBE against HSE06": {"on_each_member's_sign": {"agree": 3, "disagree": 0}, "on_each_pair's_order": {"agree": 2, "disagree": 0, "too_close_to_tell": 1}, "mean_difference": -0.253, "mean_absolute_difference_as_percent_of_the_mean_size": 18.1, "mean_absolute_difference_in_changes_between_members_as_percent_of_their_mean_size": 57.1}, "r²SCAN against HSE06": {"on_each_member's_sign": {"agree": 3, "disagree": 0}, "on_each_pair's_order": {"agree": 3, "disagree": 0}, "mean_difference": 0.127, "mean_absolute_difference_as_percent_of_the_mean_size": 9.0, "mean_absolute_difference_in_changes_between_members_as_percent_of_their_mean_size": 4.8}, "r²SCAN+rVV10 against HSE06": {"on_each_member's_sign": {"agree": 3, "disagree": 0}, "on_each_pair's_order": {"agree": 3, "disagree": 0}, "mean_difference": 0.0967, "mean_absolute_difference_as_percent_of_the_mean_size": 6.9, "mean_absolute_difference_in_changes_between_members_as_percent_of_their_mean_size": 4.8}, "RPBE against HSE06": {"on_each_member's_sign": {"agree": 3, "disagree": 0}, "on_each_pair's_order": {"agree": 2, "disagree": 0, "too_close_to_tell": 1}, "mean_difference": 0.36, "mean_absolute_difference_as_percent_of_the_mean_size": 25.7, "mean_absolute_difference_in_changes_between_members_as_percent_of_their_mean_size": 61.9}}}]}